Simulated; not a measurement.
{"formula": "Yb2IrGe2", "space_group": "C2/m", "property": "relaxed structure and formation energy", "method": {"name": "r²SCAN", "program": "our DFT code", "known_error": "On alloys and other crystals with few anions or none in our tests, it missed measured formation enthalpies by 0.05 eV per atom and volumes by 1.5% on average."}, "notes": ["The values with spin–orbit coupling rest on a further run, with no atom moved and the spins started along c. All the others leave it out. In our tests on six compounds, our DFT code and VASP differed by 0.01 eV per atom on average in the coupling's effect on the formation energy.", "The hull is built from a list of measured and predicted phases of these elements, in the same method. Most of those were relaxed by a learned potential and then loosely by DFT, which in a few left the potential's cell as it was.", "In our tests the cohesive energies of 22 transition metals missed by 0.4 eV per atom on average, and a compound carries its elements' errors in proportion.", "The states at the Fermi level are averaged over about 0.1 eV.", "A label such as Yb1 counts that element's sites, in the structure's order.", "The formation energy is relative to fcc Yb, fcc Ir and diamond Ge.", "Our list of phases has no other structure of this formula, so none was compared.", "r²SCAN binds trivalent Yb too weakly, by about 0.6 eV for each Yb atom beyond its usual error, and divalent YbCl₂ by 0.4, in our tests against measurement. It also puts Yb's filled 4f levels too high, which narrows the gap of a compound of divalent Yb or closes it."], "caution": "Some of these results are doubtful; see the notes after them.", "structure": {"cell": {"a": 10.535, "b": 4.249, "c": 10.331, "beta": 117.07}, "sites": [["Yb", "4i", 0.0051, 0, 0.3294], ["Yb", "4i", 0.1877, 0, 0.1129], ["Ir", "4i", 0.2753, 0, 0.6598], ["Ge", "4i", 0.346, 0, 0.4442], ["Ge", "4i", 0.4822, 0, 0.1161]], "relaxed_in": "r²SCAN", "before_relaxation": {"source": "a measured one from the Crystallography Open Database", "space_group": "C2/m", "cell": {"a": 10.271, "b": 4.228, "c": 10.103, "beta": 116.64}, "sites": [["Yb", "4i", 0.0083, 0, 0.3297], ["Yb", "4i", 0.189, 0, 0.1157], ["Ir", "4i", 0.2726, 0, 0.6632], ["Ge", "4i", 0.3543, 0, 0.446], ["Ge", "4i", 0.4773, 0, 0.1143]]}}, "values": {"formation_energy_eV_per_atom": -0.873, "energy_above_hull_meV_per_atom": 0, "cohesive_energy_eV_per_atom": 4.66, "band_gap_eV": 0.0, "states_at_fermi_level_per_eV_per_atom": 1.63, "unenhanced_sommerfeld_coefficient_mJ_per_K2_per_mol_of_atoms": 3.84, "density_g_per_cm3": 11.03, "volume_Å3_per_atom": 20.59, "magnetic_order": "ferromagnetic", "kind_of_order_is_decided_in_this_method": false, "net_moment_μB_per_formula_unit": 0.69, "formation_energy_with_spin_orbit_eV_per_atom": -0.895, "band_gap_with_spin_orbit_eV": 0.0, "states_at_fermi_level_with_spin_orbit_per_eV_per_atom": 2.5, "dimensions_of_bonding": 3, "is_polar": false, "nearest_neighbours_Å": {"Ir–Ge": 2.46, "Yb–Ge": 2.99}, "neighbours": {"Yb1": "7 Ge at 2.99 to 3.25 Å, 4 Ir (1 at 3.01, 2 at 3.10 and 1 at 3.30 Å) and 4 Yb (1 at 3.55, 1 at 3.58 and 2 at 3.73 Å)", "Yb2": "6 Ge at 3.04 to 3.09 Å, 2 Ir at 3.06 Å and 6 Yb at 3.55 to 3.80 Å", "Ir": "4 Ge (2 at 2.46, 1 at 2.55 and 1 at 2.65 Å) and 6 Yb at 3.01 to 3.30 Å", "Ge1": "3 Ir (2 at 2.46 and 1 at 2.65 Å), 1 Ge at 2.91 Å and 6 Yb at 3.02 to 3.25 Å", "Ge2": "1 Ir at 2.55 Å, 1 Ge at 2.59 Å (Ir–Ge–Ge 109°) and 7 Yb at 2.99 to 3.09 Å"}, "shortest_distances_of_other_pairs_Å": {"Ir–Ir": 3.75}, "lowest_mixture_of_other_formulas": [{"formula": "Yb3Ir2Ge3", "space_group": "Cmcm", "share_of_atoms": 0.8, "formation_energy_eV_per_atom": -0.862, "structure_is_by_analogy": true}, {"formula": "YbGe", "space_group": "Cmcm", "share_of_atoms": 0.2, "formation_energy_eV_per_atom": -0.823, "structure_is_by_analogy": true}], "energy_above_that_mixture_meV_per_atom": -18}, "measured": ["Measured at an unlisted temperature: a = 10.271 Å, b = 4.228 Å, c = 10.103 Å and β = 116.64° (Rodewald and Pöttgen, Solid State Sciences 5, 487, 2003; COD 1537049). The relaxed volume is 5.0% larger. In the measured cell, the relaxed fractional coordinates put every atom within 0.08 Å of its measured place. One Ge atom's nearest Ge in the measured crystal lies at 2.69 Å, and in the relaxed one those two lie 2.91 Å apart. Either the calculation or the measurement may be at fault, since published coordinates are often much less sure than the cell.", "Measured: volume 19.61 Å³/atom (diffraction)."], "notes_on_the_results": {"notes": ["DFT reaches this structure both by itself and after a learned potential has taken the relaxation's first steps. No distortion of lower symmetry was looked for, except any that an order of spins or orbitals brings, so the crystal may be unstable against one.", "Its volume ends 5% larger than in the measured structure from which it began, which is beyond the usual error.", "The magnetic order is undecided, since the lowest states are too close to rank with confidence. DFT often gives a metal weak moments that the real one lacks, so this one's may not be real.", "Spin–orbit coupling's change in the states at the Fermi level is so large that it may come from a sharp peak in the density of states, and is then unreliable.", "Spin–orbit coupling takes its largest spin moment from 0.32 to 0.20 μB."]}, "run_times": {"relaxation_and_ground_state": ["Our DFT code, r²SCAN single point, 3 runs (10 atoms): from 36 s (196 k-points, light settings) to 4.8 min (48 k-points, spin-polarised) on 4 vCPUs (AMD EPYC), summing to 7.2 min.", "Our DFT code, r²SCAN single point, 24 runs (spin-polarised, light settings): from 57 s (10 atoms, 196 k-points) to 32 min (20 atoms, 100 k-points) on 16 vCPUs, summing to 2.5 h.", "Our DFT code, r²SCAN single point, 7 runs (spin-polarised): from 5.0 min (10 atoms, 480 k-points) to 46 min (20 atoms, 240 k-points) on 32 vCPUs, summing to 1.9 h.", "Our DFT code, r²SCAN relaxation, 2 runs (10 atoms, spin-polarised): 4.2 min (100 k-points, 5 steps) and 9.1 min (200 k-points, 7 steps) on 16 vCPUs (AMD EPYC).", "Our DFT code, r²SCAN single point, with its SCF unconverged (20 atoms, 240 k-points, spin-polarised): 9.1 min on 16 vCPUs (AMD EPYC).", "Our DFT code, r²SCAN single point with band energies (10 atoms, 480 k-points, bands at 282 k-points, spin-polarised): 6.7 min on 32 vCPUs (AMD EPYC).", "Our DFT code, r²SCAN single point with density of states (10 atoms, 120 k-points, 960-point k-mesh for the density of states, spin-polarised): 7.7 min on 16 vCPUs (AMD EPYC).", "Our DFT code, r²SCAN+SOC single point with density of states (10 atoms, 120 k-points, 960-point k-mesh for the density of states): 20 min on 16 vCPUs (AMD EPYC).", "Together these used 119 vCPU-hours."]}}